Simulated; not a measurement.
{"formula": "K4SI2", "space_group": "I4/mmm", "property": "band gap", "method": {"name": "HSE06, without phonons or spin–orbit coupling, but for the values that name the coupling", "program": "dft", "known_error": "In our tests on 150 semiconductors to which it gave 1 to 4 eV, HSE06 missed the measured gap by 0.3 eV on average, and was up to about 1 eV too narrow in ionic ones."}, "notes": ["The change that spin–orbit coupling makes to the gap is from HSE06 made self-consistent with it."], "values": {"band_gap_eV": 2.49, "gap_type": "direct", "valence_top_at": "Γ", "conduction_bottom_at": "Γ", "least_direct_gap_eV": 2.49, "band_gap_with_spin_orbit_eV": 2.45, "least_direct_gap_with_spin_orbit_eV": 2.45}, "structure": {"cell": {"a": 5.85, "c": 17.849}, "sites": [["K", "4c", 0, 0.5, 0], ["K", "4e", 0, 0, 0.1665], ["S", "2a", 0, 0, 0], ["I", "4e", 0, 0, 0.3599]], "relaxed_in": "r²SCAN+rVV10", "starting_structure": "a calculated one from the Alexandria database"}, "ground_state": {"method": "r²SCAN+rVV10", "program": "dft", "energy_above_hull_meV_per_atom": 87, "band_gap_eV": 1.89, "band_gap_with_spin_orbit_eV": 1.86, "magnetic_order": "none"}, "run_times": {"this_property": ["HSE06 single point with band energies (7 atoms, 32 k-points, bands at 1 k-point): 12 s on 16 vCPUs (Intel Xeon).", "HSE06 single point (7 atoms, 16 k-points): 12 s on 16 vCPUs (Intel Xeon).", "HSE06+SOC single point (7 atoms, 16 k-points): 11 s on 16 vCPUs (AMD EPYC).", "Together these used 9.3 vCPU-minutes."]}}